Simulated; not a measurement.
{"material": "amorphous Sb₁₇Ge₁₅Te₄₇S₂₁", "nominal_atomic_percent": {"Ge": 15.0, "S": 21.0, "Sb": 17.0, "Te": 47.0}, "how_its_cells_were_made": "A learned potential (a NEP) cooled 6 melts of about 100 atoms (starting temperature 1200 K) at 0.7 K/ps, under 0.3 GPa, and another, PET-MAD, annealed them. VASP, in r²SCAN+rVV10 without spin, then relaxed each glass's atoms and volume at 0 K. The melts were cooled under a load, which was chosen to bring six trial glasses near their measured densities. So fast a quench leaves more disorder than a real glass has, and the composition may really crystallise or unmix.", "cell": "Number 1 of 6. One cell's values scatter about the glass's.", "atoms_in_the_cell": {"Ge": 15, "S": 21, "Sb": 16, "Te": 46}, "structure": {"method": "A learned potential's quench, last relaxed in r²SCAN+rVV10 by our DFT code.", "cubic_cell_side_angstrom": 14.738, "positions_angstrom": {"Ge": [[12.66, 10.84, 0.95], [8.51, 12.8, 4.88], [5.55, 7.15, 1.81], [3.22, 8.42, 14.57], [4.43, 1.89, 2.86], [6.45, 8.01, 5.15], [1.82, 3.69, 4.29], [13.13, 8.09, 10.1], [11.92, 11.08, 11.81], [11.17, 3.57, 9.21], [13.74, 5.52, 3.73], [3.15, 1.35, 6.5], [6.29, 9.09, 0.36], [1.13, 1.81, 0.23], [6.77, 0.51, 5.05]], "S": [[5.03, 8.59, 13.3], [1.23, 5.77, 3.79], [1.72, 3.1, 6.45], [9.02, 0.21, 5.21], [4.02, 3.81, 3.94], [6.65, 1.62, 3.11], [6.27, 13.06, 4.94], [10.55, 4.09, 11.31], [13.24, 3.96, 5.21], [0.07, 10.89, 0.31], [13.15, 4.57, 1.79], [5.26, 8.47, 6.94], [0.81, 2.05, 3.12], [6.84, 5.49, 1.05], [3.51, 6.57, 1.06], [10.32, 10.89, 10.26], [6.94, 9.78, 3.88], [9.15, 12.06, 2.84], [10.13, 5.41, 14.32], [4.91, 6.99, 3.94], [1.4, 7.96, 13.38]], "Sb": [[6.35, 10.56, 7.74], [0.97, 9.27, 5.33], [9.36, 6.85, 12.46], [9.1, 6.37, 1.58], [9.4, 9.79, 3.86], [11.56, 14.73, 8.57], [8.16, 11.46, 11.34], [0.33, 9.79, 9.23], [4.36, 0.55, 13.44], [1.12, 5.63, 14.19], [4.91, 14.02, 9.38], [0.5, 12.91, 13.62], [13.08, 2.44, 3.17], [2.63, 2.75, 10.29], [0.08, 13.24, 6.14], [8.69, 2.41, 11.66]], "Te": [[1.42, 1.07, 12.2], [8.73, 9.11, 14.2], [0.32, 12.4, 3.47], [1.2, 7.49, 7.44], [6.97, 5.32, 12.06], [10.79, 7.82, 8.89], [11.13, 12.2, 14.04], [9.88, 4.03, 3.01], [9.64, 11.04, 6.42], [8.5, 2.19, 14.48], [3.63, 11.24, 8.53], [12.28, 12.15, 3.19], [7.16, 14.55, 14.15], [3.53, 6.83, 10.56], [4.29, 2.88, 0.45], [6.96, 9.23, 10.11], [3.19, 10.35, 1.63], [2.41, 11.22, 12.17], [2.03, 0.25, 8.59], [4.79, 12.54, 11.94], [12.84, 1.14, 12.42], [13.35, 2.12, 9.29], [2.43, 14.12, 0.74], [13.67, 10.61, 6.88], [12.54, 8.66, 12.59], [14.29, 5.74, 10.22], [13.77, 12.33, 10.52], [8.55, 6.69, 5.92], [11.51, 5.56, 7.54], [12.37, 8.19, 1.28], [12.44, 14.68, 5.72], [5.55, 11.53, 0.93], [13.52, 5.09, 12.77], [4.57, 5.26, 8.63], [9.56, 1.96, 8.03], [7.78, 4.3, 4.71], [3.31, 14.65, 4.3], [5.71, 1.82, 7.09], [3.3, 4.76, 12.5], [12.67, 7.88, 4.06], [5.28, 1.92, 10.81], [10.41, 0.05, 11.58], [13.38, 0.5, 0.43], [7.29, 5.43, 9.3], [7.78, 13.36, 9.25], [2.96, 11.35, 5.85]]}}, "density": {"method": "The volume that VASP's r²SCAN+rVV10 gave after the learned potential's quench.", "known_error": "It was about 4% under the measured density in 32 chalcogenide glasses and films.", "g_per_cm3": 4.97}, "thermal_conductivity": {"method": "Calculated by the harmonic theory of Allen and Feldman, in r²SCAN+rVV10 without spin, by our plane-wave PAW DFT code. That relaxed the cell's atoms again at its volume, to 0.003 eV/Å, and found its force constants by perturbation theory, at 300 eV and Γ. They were interpolated to 4×4×4 wavevectors. The long-ranged forces of the Born charges are left out in this cell, where the filled and empty levels at that k-point, which may be a defect's, lie within 0.5 eV, and the levels there are smeared by 0.05 eV. A mode's diffusivity sums its couplings to the others by the heat flux, and we gave that sum's delta function a Gaussian's standard deviation of 0.36 meV, which is four spacings of the lower half of the modes. The modes have Bose–Einstein statistics, and the structure is frozen at every temperature. Anharmonicity, the long free paths of sound waves, any electrons' heat and a film's interfaces are left out.", "known_error": "It usually reads low, and it failed its check on changes. For about 35 chalcogenide glasses and films at room temperature, it gave a median of about 0.75 of the measured value, and 0.6 to 1.15 for eight in ten. Most bulk selenides read about 0.7, as did Ge₂Sb₂Te₅, the best-measured film, while one laboratory's films and two Te-rich glasses mostly read high. It followed the changes among bulk Ge–Ga–Se glasses, but among like tellurides it did worse than assuming none. Other temperatures are unchecked, and many such glasses soften or crystallise below 600 K.", "at_300_k_w_per_m_k": 0.121, "along_x_y_and_z_at_300_k_w_per_m_k": [0.127, 0.115, 0.121], "by_temperature_w_per_m_k": {"100 K": 0.113, "150 K": 0.118, "200 K": 0.12, "250 K": 0.121, "300 K": 0.121, "400 K": 0.122, "500 K": 0.122, "600 K": 0.122}}, "run_times": ["r²SCAN+rVV10 relaxation, perturbation theory and Allen–Feldman sums in our DFT code (98 atoms): 881 s on 16 vCPUs (AMD EPYC)."]}